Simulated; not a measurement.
{"formula": "Fe4Co", "space_group": "C2/m", "property": "optical response and colour of a metal", "method": {"name": "r²SCAN", "program": "dft", "known_error": "In our tests on 21 metals, its reflectance near 633 nm missed the measured one by 4 percentage points in the median, but by 19 to 28 in copper, TiN and AuAl₂, and in an earlier test by 38 in VN."}, "notes": ["The spectrum is that of independent particles, without local fields or spin–orbit coupling. The free electrons' damping isn't calculated, but taken as 0.1 eV. The transitions between bands are smeared by 0.1 eV, and their lifetimes, which would smooth peaks and dips, are left out.", "A reflectance is a flat surface's at normal incidence, and the colour is that of its mirror reflection in daylight. They and ε are means over polarisations. The film is free-standing and has that mean ε, and the sunlight is AM1.5G. The sphere is far smaller than the wavelength, and a value for a range is a mean over photon energy. The dip is the lowest clear local minimum from 390 to 750 nm, and its place is only rough.", "These are the figures of the magnetic order that is given, and can change much with that order. The plasma energy and colour can be far off if the moments are false.", "The lowest plasmon is taken as the first energy at which ε₁ rises through zero with an ε₂ under 2, or under 5 if that zero is sharp. The strongest peak of energy loss can lie far higher.", "The remaining notes are on the crystal's structure and ground state.", "r²SCAN puts the magnetic metals Cr, Fe and Co too low in energy beside many of their compounds, so one that has been made can seem unstable, most of all where that element is among its competing phases.", "r²SCAN can give a metal moments that are too large, or that the real one lacks, and can choose the wrong order."], "caution": "The crystal's structure or ground state is in some doubt; see the notes after the results.", "structure": {"cell": {"a": 11.688, "b": 4.023, "c": 2.474, "beta": 97.94}, "sites": [["Fe", "4i", 0.1997, 0, 0.8061], ["Fe", "4i", 0.401, 0, 0.6117], ["Co", "2a", 0, 0, 0]], "relaxed_in": "r²SCAN", "starting_structure": "a calculated one from the Alexandria database"}, "values": {"unscreened_plasma_energy_of_free_electrons_eV": 6.27, "least_unscreened_plasma_energy_over_polarisations_eV": 6.18, "polarisation_of_plasmon_and_onset": "none, as they are those of the mean ε", "lowest_plasmon_eV": 7.05, "interband_onset_eV": null, "reflectance_percent": {"450 nm": 51, "550 nm": 53, "633 nm": 57, "650 nm": 58}, "permittivity_at_633_nm": {"ε1": -3.9, "ε2": 19}, "dip_in_reflectance": {"wavelength_nm": 400, "reflectance_percent": 50}, "interband_ε2": {"0.5 eV": 39, "0.75 eV": 28, "1 eV": 25, "1.25 eV": 24, "1.5 eV": 22, "2 eV": 18, "3 eV": 16, "5 eV": 6.0}, "plasmonic_quality_−ε1/ε2_at_633_nm": 0.2, "colour_CIELAB": {"L*": 78, "a*": 2, "b*": 3, "C*": 3}, "sunlight_absorbed_by_an_opaque_piece_percent": 38, "daylight_through_a_10_nm_film_percent": 25, "width_of_hyperbolic_range_eV": 0.0, "absorption_of_a_small_sphere_in_water_um2_per_um3": {"400 to 700 nm": 15, "700 to 1350 nm": 5.4}, "mean_interband_ε2_from_800_to_2500_nm": 27}, "ground_state": {"method": "r²SCAN", "program": "dft", "energy_above_hull_meV_per_atom": 26, "magnetic_order": "ferromagnetic"}, "notes_on_the_results": {"notes": ["The free electrons' plasma energy is 6.27 eV (6.4 at 38° from a, 6.2 at 46° from c and 6.2 along b). The mean ε₁ first rises through zero at 3.03 eV, but with an ε₂ of 16 that is too damped to count as a plasmon. The lowest zero that is sharp, or has little loss, is the plasmon at 7.05 eV.", "Up to 8 eV, the mean ε₂ of the transitions between bands has a local peak of 6.2 at 7.6 eV. It is already over 1 at 0.3 eV, the lowest energy that is looked at, so no onset is given. A clear window, in which it stays under 1 just above the plasmon, is looked for only where the plasmon lies under 5 eV.", "The absorption of a small sphere of it in water has no strong, clear peak between 0.5 and 5 eV, but rises to 80 μm² per μm³ by 5 eV. The sphere's plasmon needs ε₁ near −3.5 and a small ε₂.", "From 2.91 eV to 3.49 eV, ε₁ is negative for one polarisation and positive for another, and that is the widest of several such stretches. But to count as hyperbolic it has to be larger in size than ε₂ in both, and no such range is 0.05 eV wide. Within that stretch it comes nearest at 3.28 eV, where ε is −1.2 + 16i along b and 1.3 + 16i at 33° from c.", "The remaining notes are on the crystal's structure and ground state.", "The crystal lies 26 meV per atom above another structure of this formula, one from Alexandria in space group I4/mmm."]}, "run_times": {"this_property": ["r²SCAN single point with independent-particle optics (5 atoms, 1,600 k-points, 45 empty bands, k·p interpolation between the k-points, spin-polarised): 25 min on 16 vCPUs (AMD EPYC)."]}}